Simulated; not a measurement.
{"formula": "C10H12S4", "space_group": "P-1", "property": "Bader charges", "method": {"name": "r²SCAN+rVV10, with Bader's analysis of the density", "program": "our DFT code", "known_error": "In our tests on over 100 crystals, our DFT code's and VASP's mean charges of an element differed by 0.01 e in the median, and by about 0.3 e at most, in perchlorates, where our DFT code's match a calculation with all the electrons."}, "notes": ["Sites are numbered by element in the order of the structure's list, and are given only where an element's atoms differ by 0.05 e or more.", "A Bader charge is not an oxidation state: in a salt it's usually smaller, and in an alloy it also counts how the atoms share the space.", "Our own script averages the atoms' charges, and gives any maximum of the density on a bond between two like atoms of a non-metal or metalloid to those atoms."], "caution": "The crystal's structure or ground state is in some doubt; see the notes after the results.", "structure": {"cell": {"a": 5.945, "b": 6.604, "c": 7.619, "alpha": 106.43, "beta": 102.83, "gamma": 97.73}, "sites": [["C", "2i", 0.0064, 0.0695, 0.2575], ["C", "2i", 0.0444, 0.1428, 0.7671], ["C", "2i", 0.1569, 0.7988, 0.8098], ["C", "2i", 0.2726, 0.2984, 0.8735], ["C", "2i", 0.3935, 0.9908, 0.4401], ["H", "2i", 0.1126, 0.749, 0.9255], ["H", "2i", 0.1489, 0.6537, 0.6935], ["H", "2i", 0.2541, 0.4189, 0.9992], ["H", "2i", 0.3385, 0.8901, 0.8604], ["H", "2i", 0.3345, 0.3847, 0.7844], ["H", "2i", 0.4085, 0.2158, 0.9213], ["S", "2i", 0.1862, 0.7462, 0.3299], ["S", "2i", 0.2972, 0.2095, 0.3818]], "relaxed_in": "r²SCAN+rVV10", "starting_structure": "a measured one from the Crystallography Open Database"}, "values": {"mean_charges_e": {"C": -0.12, "H": 0.04, "S": 0.17}, "charges_of_unlike_sites_e": {"C1": -0.14, "C2": -0.14, "C3": 0.0, "C4": 0.0, "C5": -0.29}, "mean_basin_volumes_Å3": {"C": 9.8, "H": 6.3, "S": 25.1}}, "ground_state": {"method": "r²SCAN+rVV10", "program": "our DFT code", "energy_above_hull_meV_per_atom": 149, "magnetic_order": "none"}, "notes_on_the_results": {"notes": ["The remaining notes are on the crystal's structure and ground state.", "Its volume ends 5% smaller than in the measured structure from which it began. The calculation leaves out thermal and zero-point expansion.", "In our tests on crystals of molecules, so narrow a gap in r²SCAN+rVV10 was typically 25 to 40% narrower than HSE06's, which may itself be too narrow."]}, "run_times": {"this_property": ["Our DFT code, r²SCAN+rVV10 single point with Bader charges (26 atoms, 175 k-points): 18 s on 16 vCPUs (AMD EPYC)."]}}